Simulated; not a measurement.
{"formula": "Au5ZnGa", "space_group": "Cmcm", "property": "electric field gradients and quadrupole couplings", "method": {"name": "r²SCAN", "program": "dft", "known_error": "These runs use's own PAW data, which differ from the ground state's."}, "notes": ["The gradients are for atoms at rest. Vzz is the tensor's principal value of largest size. A coupling is the size of eQVzz/h, for the isotope's tabulated quadrupole moment Q (Stone, IAEA, INDC(NDS)-0833, 2021). A site's number counts its element's sites in the structure's order.", "Spin–orbit coupling is left out, which can move the gradients at and beside Au. In our tests it moved some heavy elements' by next to nothing, and Bi's in Bi₂Se₃ by over half."], "caution": "Some of these results are doubtful; see the notes after them.", "values": {"sites": {"Au1": {"Vzz_1e21_V_per_m2": 2.39, "asymmetry": 0.01, "Vzz_axis": "along a", "isotope": "197Au", "quadrupole_coupling_size_MHz": 31.6, "highest_NQR_line_MHz": 15.8}, "Au2": {"Vzz_1e21_V_per_m2": 7.49, "asymmetry": 0.97, "Vzz_axis": "at 55° to its shortest bond (to Ga)", "isotope": "197Au", "quadrupole_coupling_size_MHz": 99.1, "highest_NQR_line_MHz": 56.8}, "Zn": {"Vzz_1e21_V_per_m2": 5.07, "asymmetry": 0.41, "isotope": "67Zn", "quadrupole_coupling_size_MHz": 15.0, "highest_NQR_line_MHz": 4.35}, "Ga": {"Vzz_1e21_V_per_m2": -8.18, "asymmetry": 0.01, "isotope": "69Ga", "quadrupole_coupling_size_MHz": 33.8, "highest_NQR_line_MHz": 16.9}}}, "structure": {"cell": {"a": 7.464, "b": 5.947, "c": 10.927}, "sites": [["Au", "4c", 0, 0.0334, 0.25], ["Au", "16h", 0.1946, 0.3613, 0.1082], ["Zn", "4a", 0, 0, 0], ["Ga", "4c", 0, 0.6175, 0.25]], "relaxed_in": "r²SCAN", "starting_structure": "a calculated one from the Alexandria database"}, "ground_state": {"method": "r²SCAN", "program": "dft", "energy_above_hull_meV_per_atom": 23, "magnetic_order": "none"}, "notes_on_the_results": {"notes": ["At Au1, a coarser mesh of k-points changes the gradient by 11%.", "By Löwdin's projections in the DFT code, Au1's d orbitals hold 9.71 electrons, and dxy + dx²−y² − (dxz + dyz)/2 − dz² is −0.06, with z along the axis of Vzz; Au2's d orbitals hold 9.73 electrons, and dxy + dx²−y² − (dxz + dyz)/2 − dz² is 0.00, with z along the axis of Vzz. These counts move charge from anions to cations, so they compare only between sites with like neighbours, and to about 0.03 electron. A positive imbalance makes Vzz more positive, but uneven p orbitals, which aren't counted, often outweigh it.", "The gradient at Au1 and Au2 is less sure than the known error says. Those of linear gold(I) were 11 to 38% too small, and those of square-planar gold(III) up to 1.9 mm/s off, most of all where the measured one is near zero.", "At Zn and Ga, a coarser mesh of k-points may change the gradient by up to a quarter, or by 0.04 × 10²¹ V/m² where it is small.", "Where the asymmetry is near 1, Vzz's sign and axis say little."]}, "run_times": {"this_property": ["r²SCAN single point with electric field gradients (14 atoms, 768 k-points): 88 s on 4 vCPUs (Intel Xeon).", "r²SCAN single point with electric field gradients on a coarser k-mesh as a check (14 atoms, 432 k-points): 1.9 min on 4 vCPUs (Intel Xeon).", "r²SCAN single point (14 atoms, 432 k-points): 25 s on 16 vCPUs (AMD EPYC).", "Together these used 20 vCPU-minutes."]}}